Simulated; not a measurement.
{"formula": "Ca2(Se2O5)(SeO3)", "space_group": "P-1", "property": "band gap under pressure", "method": {"name": "r²SCAN, from cells of slightly less and more volume with the shape and atoms relaxed, at 0 K", "program": "dft", "known_error": "In our tests of r²SCAN on nine mostly stiff crystals without moments, the gap's dE/d ln V was on average 1.0 eV from the measured one and its dE/dP 7 meV per GPa, though a soft crystal's error per GPa can be many times that."}, "notes": ["The remaining notes are on the crystal's structure and ground state.", "The gap in r²SCAN is typically 20 to 30% too narrow, by our tests."], "structure": {"cell": {"a": 5.521, "b": 8.255, "c": 8.725, "alpha": 92.8, "beta": 95.91, "gamma": 97.33}, "sites": [["Ca", "2i", 0.2079, 0.3392, 0.0381], ["Ca", "2i", 0.258, 0.5442, 0.6525], ["Se", "2i", 0.225, 0.1774, 0.4207], ["Se", "2i", 0.2734, 0.9435, 0.8177], ["Se", "2i", 0.3242, 0.6899, 0.2396], ["O", "2i", 0.0054, 0.0222, 0.3112], ["O", "2i", 0.0484, 0.3147, 0.4782], ["O", "2i", 0.0484, 0.5733, 0.1788], ["O", "2i", 0.1819, 0.7547, 0.8702], ["O", "2i", 0.2486, 0.0731, 0.9628], ["O", "2i", 0.3674, 0.2668, 0.2798], ["O", "2i", 0.4114, 0.6267, 0.4159], ["O", "2i", 0.4903, 0.4178, 0.86]], "relaxed_in": "r²SCAN", "starting_structure": "a calculated one from the Materials Project"}, "values": {"gap_slope_with_pressure_meV_per_GPa": -50.0, "gap_slope_with_log_volume_eV": 1.81, "least_direct_gap_slope_with_log_volume_eV": 2.31, "hydrostatic_bulk_modulus_GPa": 36.3}, "ground_state": {"method": "r²SCAN", "program": "dft", "energy_above_hull_meV_per_atom": 0, "band_gap_eV": 3.94, "magnetic_order": "none"}, "notes_on_the_results": {"notes": ["With 2% less and more volume (steps of 0.02 in ln V), and the shape and atoms relaxed, the pressure changes by +0.76 and −0.69 GPa, which is a bulk modulus of 36.3 GPa. Each 1% of volume changes a by 0.18%, b by 0.63% and c by 0.23%, and the angles too.", "The r²SCAN gap changes by −37 meV when squeezed and by +35 meV when stretched, so dE/d ln V is 1.81 eV and dE/dP is −50.0 meV per GPa.", "The least direct gap changes by −47 meV when squeezed and by +45 meV when stretched, so its dE/d ln V is 2.31 eV and its dE/dP is −63.7 meV per GPa."]}, "run_times": {"this_property": ["r²SCAN relaxation in a fixed cell, 9 runs (26 atoms, 112 k-points): from 29 s (2 steps) to 67 s (7 steps) on 16 vCPUs (AMD EPYC), summing to 7.8 min.", "r²SCAN single point with band energies, 3 runs (26 atoms): from 19 s (32 k-points, bands at 70 k-points) to 21 s (24 k-points, bands at 79 k-points) on 16 vCPUs (AMD EPYC), summing to 59 s.", "Together these used 2.4 vCPU-hours."]}}